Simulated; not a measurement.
{"formula": "C11H15AgCl2N2O6S", "space_group": "P2_1", "property": "relaxed structure and formation energy", "method": {"name": "r²SCAN+rVV10", "program": "dft", "known_error": "On molecular and organic crystals with hydrogen in our tests, none with a Hubbard U, it put 14 formation energies 0.1 eV per atom below their measured enthalpies, and made volumes 5% too small, on average. Its competing phases and elements may have used any of our builds. Put on one zero, their energies agreed within 0.13 meV per atom in nine of ten, but about one magnetic run in fifty ended in another state."}, "notes": ["The hull is built from a list of measured and predicted phases of these elements, in the same method. Most of those were relaxed by a learned potential and then loosely by DFT, which in a few left the potential's cell as it was.", "In our tests the cohesive energies of 22 transition metals missed by 0.4 eV per atom on average, and a compound carries its elements' errors in proportion.", "The formation energy leaves out zero-point energy, which matters with so much hydrogen, and in our tests those of compounds rich in N–H bonds lay 0.06 to 0.19 eV per atom below their measured enthalpies.", "The cohesive energy is relative to free atoms, and not to free molecules.", "An organic compound can lie far above the hull and still keep, since its bonds change only over high barriers.", "The groups are judged by their atoms' distances, and leave out bonds to metals.", "A label such as C1 counts that element's sites, in the structure's order.", "The formation energy is relative to fcc Ag, graphite, O₂ molecules, N₂ molecules, H₂ molecules, orthorhombic S₈ and Cl₂ molecules.", "Our list of phases has no other structure of this formula, so none was compared.", "r²SCAN+rVV10 puts Cu's and Ag's filled d levels too high, so such a compound's gap is typically 0.6 to 1.1 eV too narrow, and can close."], "structure": {"cell": {"a": 9.124, "b": 7.416, "c": 11.723, "beta": 98.84}, "sites": [["Ag", "2a", 0.1484, 0.0232, 0.2686], ["C", "2a", 0.3121, 0.8827, 0.0804], ["C", "2a", 0.3518, 0.6351, 0.3789], ["C", "2a", 0.3757, 0.5253, 0.2852], ["C", "2a", 0.3584, 0.0356, 0.6585], ["C", "2a", 0.3808, 0.1469, 0.5665], ["C", "2a", 0.4011, 0.4309, 0.8177], ["C", "2a", 0.425, 0.8119, 0.0274], ["C", "2a", 0.4289, 0.3358, 0.9211], ["C", "2a", 0.4787, 0.695, 0.4527], ["C", "2a", 0.4797, 0.995, 0.2307], ["C", "2a", 0.4836, 0.977, 0.7327], ["O", "2a", 0.0503, 0.4785, 0.6395], ["O", "2a", 0.041, 0.6263, 0.8999], ["O", "2a", 0.0887, 0.2753, 0.9316], ["O", "2a", 0.103, 0.132, 0.715], ["O", "2a", 0.1042, 0.8853, 0.5803], ["O", "2a", 0.2111, 0.8449, 0.7836], ["N", "2a", 0.2143, 0.6873, 0.3945], ["N", "2a", 0.3383, 0.9715, 0.1811], ["H", "2a", 0.0104, 0.479, 0.5575], ["H", "2a", 0.108, 0.6909, 0.8569], ["H", "2a", 0.0364, 0.2148, 0.9881], ["H", "2a", 0.0744, 0.5001, 0.9122], ["H", "2a", 0.0825, 0.2001, 0.8631], ["H", "2a", 0.0785, 0.3528, 0.6555], ["H", "2a", 0.1246, 0.6272, 0.3483], ["H", "2a", 0.198, 0.7439, 0.4704], ["H", "2a", 0.1968, 0.8666, 0.0425], ["H", "2a", 0.2894, 0.4554, 0.774], ["H", "2a", 0.3372, 0.283, 0.9598], ["H", "2a", 0.3966, 0.7386, 0.9473], ["H", "2a", 0.4658, 0.7837, 0.5241], ["H", "2a", 0.4965, 0.0672, 0.3121], ["H", "2a", 0.4694, 0.8929, 0.8055], ["S", "2a", 0.1809, 0.9677, 0.6863], ["Cl", "2a", 0.2236, 0.4488, 0.1907], ["Cl", "2a", 0.2311, 0.235, 0.474]], "relaxed_in": "r²SCAN+rVV10", "before_relaxation": {"source": "a measured one from the Crystallography Open Database", "space_group": "P2_1", "cell": {"a": 9.325, "b": 7.61, "c": 12.347, "beta": 95.36}, "sites": [["Ag", "2a", 0.1427, 0, 0.2688], ["C", "2a", 0.3146, 0.8838, 0.0847], ["C", "2a", 0.3366, 0.6216, 0.3744], ["C", "2a", 0.3702, 0.5119, 0.2844], ["C", "2a", 0.376, 0.0288, 0.6622], ["C", "2a", 0.4072, 0.1368, 0.5749], ["C", "2a", 0.4189, 0.4376, 0.8233], ["C", "2a", 0.429, 0.83, 0.0315], ["C", "2a", 0.4363, 0.3608, 0.9226], ["C", "2a", 0.454, 0.6789, 0.4427], ["C", "2a", 0.462, 0.9888, 0.2271], ["C", "2a", 0.492, 0.9687, 0.7303], ["O", "2a", 0.0366, 0.506, 0.6323], ["O", "2a", 0.0491, 0.6543, 0.9188], ["O", "2a", 0.0734, 0.2944, 0.907], ["O", "2a", 0.1197, 0.1232, 0.7087], ["O", "2a", 0.1362, 0.8778, 0.5865], ["O", "2a", 0.2169, 0.8445, 0.7764], ["N", "2a", 0.199, 0.6636, 0.3898], ["N", "2a", 0.329, 0.9605, 0.1816], ["H", "2a", 0.01, 0.4935, 0.555], ["H", "2a", 0.019, 0.6795, 0.859], ["H", "2a", 0.037, 0.2405, 0.957], ["H", "2a", 0.091, 0.5565, 0.914], ["H", "2a", 0.098, 0.2285, 0.867], ["H", "2a", 0.107, 0.4145, 0.633], ["H", "2a", 0.123, 0.6175, 0.358], ["H", "2a", 0.173, 0.7065, 0.443], ["H", "2a", 0.2222, 0.8658, 0.0513], ["H", "2a", 0.3269, 0.4558, 0.7892], ["H", "2a", 0.3567, 0.3298, 0.9586], ["H", "2a", 0.4143, 0.7731, 0.9647], ["H", "2a", 0.4378, 0.7481, 0.5025], ["H", "2a", 0.4749, 0.0444, 0.2944], ["H", "2a", 0.4747, 0.896, 0.7882], ["S", "2a", 0.198, 0.9641, 0.6853], ["Cl", "2a", 0.2283, 0.4342, 0.1984], ["Cl", "2a", 0.2697, 0.2241, 0.4859]]}}, "values": {"formation_energy_eV_per_atom": -0.422, "energy_above_hull_meV_per_atom": 237, "cohesive_energy_eV_per_atom": 4.51, "band_gap_eV": 2.94, "gap_is_direct": false, "least_direct_gap_eV": 2.99, "density_g_per_cm3": 2.04, "volume_Å3_per_atom": 10.31, "magnetic_order": "none", "covalent_groups_of_non_metals_per_formula_unit": {"C5H5N": 1, "C6H4Cl2NO3S": 1, "H2O": 3}, "dimensions_of_bonding": 0, "is_polar": true, "nearest_neighbours_Å": {"O–H": 0.97, "N–H": 1.01, "C–H": 1.08, "C–N": 1.34, "C–C": 1.38, "O–S": 1.45, "C–Cl": 1.73, "Ag–N": 2.18}, "neighbours": {"Ag": "2 N at 2.18 and 2.91 Å, 2 O at 2.27 and 2.53 Å and 1 Cl at 2.88 Å [1 more Cl at 3.39 Å]", "C1 and C10": "1 H at 1.08 Å, 1 N at 1.34 Å and 1 C at 1.39 Å (N–C–C 122 to 123°)", "C2": "1 N at 1.35 Å and 2 C at 1.41 Å", "C3 and C5": "2 C at 1.38 to 1.41 Å (122° apart) and 1 Cl at 1.73 to 1.74 Å", "C4": "2 C at 1.40 Å (118° apart) and 1 S at 1.77 Å", "C6, C7, C8, C9 and C11": "1 H at 1.08 Å and 2 C at 1.38 to 1.41 Å (C–C–C 119 to 121°)", "O1 and O2": "2 H at 0.97 to 0.99 Å (104 to 110° apart) and 1 Ag at 2.27 to 2.53 Å", "O3": "2 H at 0.97 and 0.98 Å (109° apart)", "O4, O5 and O6": "1 S at 1.45 to 1.48 Å", "N1": "2 H at 1.01 and 1.02 Å (116° apart), 1 C at 1.35 Å and 1 Ag at 2.91 Å (C–N–Ag 107°)", "N2": "2 C at 1.34 Å (118° apart) and 1 Ag at 2.18 Å", "H1, H2, H5 and H6": "1 O at 0.97 to 0.98 Å, facing 1 O at 1.78 to 1.92 Å (O–H···O 155 to 169°)", "H3 and H4": "1 O at 0.98 to 0.99 Å, facing 1 O at 1.68 to 1.72 Å (O–H···O 167 to 172°)", "H7": "1 N at 1.01 Å, facing 1 O at 2.10 Å (N–H···O 149°)", "H8": "1 N at 1.02 Å, facing 1 O at 1.96 Å (N–H···O 159°)", "H9, H10, H11, H12, H13, H14 and H15": "1 C at 1.08 Å", "S": "3 O (1 at 1.45, 1 at 1.46 and 1 at 1.48 Å) and 1 C at 1.77 Å", "Cl1": "1 C at 1.73 Å", "Cl2": "1 C at 1.74 Å and 1 Ag at 2.88 Å (C–Cl–Ag 113°)"}, "shortest_distances_of_other_pairs_Å": {"Ag–C": 3.03}, "lowest_mixture_of_other_formulas": [{"formula": "NH4Cl", "space_group": "P-43m", "share_of_atoms": 0.316, "formation_energy_eV_per_atom": -0.706, "structure_is_from": "the Materials Project"}, {"formula": "H2O", "space_group": "R-3", "share_of_atoms": 0.276, "formation_energy_eV_per_atom": -1.067, "structure_is_from": "the Materials Project"}, {"formula": "C", "share_of_atoms": 0.257}, {"formula": "CO2", "space_group": "Pa-3", "share_of_atoms": 0.099, "formation_energy_eV_per_atom": -1.384, "structure_is_from": "the Materials Project"}, {"formula": "AgS2", "space_group": "Pa-3", "share_of_atoms": 0.026, "formation_energy_eV_per_atom": -0.093, "structure_is_by_analogy": true}, {"formula": "Ag2S", "space_group": "P2_1/c", "share_of_atoms": 0.026, "formation_energy_eV_per_atom": -0.107, "structure_is_from": "the Materials Project"}], "energy_above_that_mixture_meV_per_atom": 237}, "measured": ["The calculation began from the structure of COD 2213653 (Shangguan et al., Acta Crystallographica E, 2007, doi:10.1107/S160053680702329X)."], "notes_on_the_results": {"notes": ["DFT reaches this structure both by itself and after a learned potential has taken the relaxation's first steps. No distortion of lower symmetry was looked for, except any that an order of spins or orbitals brings, so the crystal may be unstable against one.", "Its volume ends 10% smaller than in the measured structure from which it began. The calculation leaves out thermal and zero-point expansion.", "The strongest bonds, judged by their lengths, form separate AgC₁₁O₅N₂H₁₃SCl₂ and H₂O groups, and the shortest contact between those is O–H at 1.68 Å. Between atoms other than H it is O–O at 2.66 Å.", "No moments survive from a start with parallel spins.", "The band gap is indirect, from a point near k = (0, 0.4, 0) to Γ. The least direct gap lies at Γ. Here k is in the reciprocal axes of the conventional cell."]}, "run_times": {"relaxation_and_ground_state": ["The learned potential PET-MAD, first guess at the structure, which DFT may not use (76 atoms): 36 s on 4 vCPUs (Intel Xeon).", "r²SCAN+rVV10 single point, 2 runs (76 atoms, 12 k-points, spin-polarised): 29 to 32 s each on 16 vCPUs (Intel Xeon).", "r²SCAN+rVV10 relaxation, 4 runs (76 atoms): from 19 s (12 k-points, 2 steps) to 96 s (8 k-points, 12 steps) on 16 vCPUs (Intel Xeon), summing to 4.0 min.", "r²SCAN+rVV10 single point with band energies, 2 runs (76 atoms, 18 k-points): 16 s (bands at 20 k-points) and 64 s (bands at 59 k-points) on 16 vCPUs.", "Together these used 1.7 vCPU-hours."]}}